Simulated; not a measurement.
{"formula": "C24H34N2O10", "space_group": "P-1", "property": "Bader charges", "method": {"name": "r²SCAN+rVV10, with Bader's analysis of the density", "program": "our DFT code", "known_error": "In our tests on over 100 crystals, our DFT code's and VASP's mean charges of an element differed by 0.01 e in the median, and by about 0.3 e at most, in perchlorates, where our DFT code's match a calculation with all the electrons."}, "notes": ["Sites are numbered by element in the order of the structure's list, and are given only where an element's atoms differ by 0.05 e or more.", "A Bader charge is not an oxidation state: in a salt it's usually smaller, and in an alloy it also counts how the atoms share the space.", "Our own script averages the atoms' charges, and gives any maximum of the density on a bond between two like atoms of a non-metal or metalloid to those atoms.", "The remaining notes are on the crystal's structure and ground state.", "In a crystal of molecules, the gap in r²SCAN+rVV10 was typically 35 to 45% narrower than by G₀W₀ in our tests."], "caution": "The crystal's structure or ground state is in some doubt; see the notes after the results.", "structure": {"cell": {"a": 6.762, "b": 8.233, "c": 11.47, "alpha": 100.48, "beta": 99.74, "gamma": 100.6}, "sites": [["C", "2i", 0.0987, 0.1717, 0.307], ["C", "2i", 0.1681, 0.0808, 0.4019], ["C", "2i", 0.211, 0.6365, 0.3881], ["C", "2i", 0.2264, 0.8172, 0.4435], ["C", "2i", 0.2489, 0.1625, 0.5236], ["C", "2i", 0.2677, 0.8729, 0.0467], ["C", "2i", 0.2812, 0.2642, 0.2638], ["C", "2i", 0.2794, 0.3806, 0.8616], ["C", "2i", 0.3082, 0.8957, 0.5639], ["C", "2i", 0.3187, 0.0668, 0.6045], ["C", "2i", 0.3899, 0.9584, 0.9678], ["C", "2i", 0.3931, 0.446, 0.9923], ["H", "2i", -0.008, 0.0818, 0.2304], ["H", "2i", -0.0069, 0.7716, 0.0559], ["H", "2i", 0.0165, 0.2637, 0.3454], ["H", "2i", 0.0552, 0.5774, 0.3363], ["H", "2i", 0.0839, 0.8513, 0.2821], ["H", "2i", 0.2275, 0.3365, 0.1992], ["H", "2i", 0.2516, 0.5667, 0.4572], ["H", "2i", 0.3146, 0.6269, 0.3247], ["H", "2i", 0.2881, 0.3683, 0.6486], ["H", "2i", 0.2986, 0.518, 0.0404], ["H", "2i", 0.3084, 0.0497, 0.9348], ["H", "2i", 0.3587, 0.1735, 0.2193], ["H", "2i", 0.3639, 0.8217, 0.6259], ["H", "2i", 0.3925, 0.3518, 0.3393], ["H", "2i", 0.3846, 0.8626, 0.8866], ["H", "2i", 0.399, 0.3378, 0.0345], ["H", "2i", 0.384, 0.127, 0.6989], ["O", "2i", 0.0718, 0.813, 0.9941], ["O", "2i", 0.1153, 0.2665, 0.8416], ["O", "2i", 0.2534, 0.3269, 0.5555], ["O", "2i", 0.3418, 0.8606, 0.1488], ["O", "2i", 0.3512, 0.4415, 0.781], ["N", "2i", 0.1595, 0.9141, 0.3694]], "relaxed_in": "r²SCAN+rVV10", "starting_structure": "a measured one from the Crystallography Open Database"}, "values": {"mean_charges_e": {"C": 0.42, "H": 0.15, "O": -1.26, "N": -1.37}, "charges_of_unlike_sites_e": {"C1": 0.05, "C2": 0.51, "C3": -0.01, "C4": 0.49, "C5": 0.66, "C6": 1.67, "C7": -0.01, "C8": 1.71, "C9": 0.01, "C10": -0.03, "C11": 0.0, "C12": 0.0, "H1": 0.04, "H2": 0.65, "H3": 0.04, "H4": 0.06, "H5": 0.54, "H6": 0.04, "H7": 0.07, "H8": 0.07, "H9": 0.66, "H10": 0.05, "H11": 0.06, "H12": 0.01, "H13": 0.08, "H14": 0.02, "H15": 0.05, "H16": 0.04, "H17": 0.14, "O1": -1.24, "O2": -1.29, "O3": -1.24, "O4": -1.26, "O5": -1.28}, "mean_basin_volumes_Å3": {"C": 8.2, "H": 5.6, "O": 17.2, "N": 11.9}}, "ground_state": {"method": "r²SCAN+rVV10", "program": "our DFT code", "energy_above_hull_meV_per_atom": 124, "magnetic_order": "none"}, "notes_on_the_results": {"notes": ["The basins leave out 4% of the cell, where the density is under 0.001 electrons per bohr³.", "The remaining notes are on the crystal's structure and ground state.", "The crystal's relaxation moved far from the starting structure.", "Its volume ends 9% smaller and its cell's a ends 7% shorter than in the measured structure from which it began. The calculation leaves out thermal and zero-point expansion."]}, "run_times": {"this_property": ["Our DFT code, r²SCAN+rVV10 single point with Bader charges (70 atoms, 72 k-points): 38 s on 16 vCPUs (AMD EPYC)."]}}